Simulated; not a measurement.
{"step": "CCCC* → 2 C2*", "face": "CsCl-type RuSi(110)", "about": "Part of a survey of atoms and small clusters of C, B, Si and P, some with N or O, which a precursor or co-reactant might leave in the thermal atomic layer deposition of RuSi on itself. The slab was cut from the crystal at rev-vdW-DF2's lattice (a = 2.931 Å), and is 6.3 Å thick, with its lowest 50% of atoms held and Ru and Si outermost. In rev-vdW-DF2 it had the lowest surface energy of 8 endings of 5 low-index faces that aren't polar, each in its smallest cell, at chemical potentials midway between those of the film's equilibria with its two neighbouring solids. In rev-vdW-DF2's tests of this slab with Cl, CO and an adatom, a finer k-mesh than the energies' moved an energy of adsorption by up to 0.03 eV (1.5%), a wider cell (where the site was the same) by 0.02 eV (1.1%), and more held layers by 0.04 eV (2.2%), where the percentages are of those energies' mean size. The film is taken to be this form of the crystal, though it may grow in another, or be amorphous.", "method": "Plane-wave PAW DFT in our DFT code. rev-vdW-DF2 made the structures and vibrations, from starts that learned potentials proposed, and r²SCAN+rVV10, optB88-vdW and RPBE are single points on those structures. optB88-vdW is close kin to rev-vdW-DF2, so their agreement shows little, and RPBE has no dispersion, so it binds large fragments too weakly. A star marks what is adsorbed. Each fragment is alone in its cell on a clean face, where a film that grows is crowded and rough. Energies are electronic, with no zero-point energy unless they say so. The slab is Ru32Si32, with its lowest 32 atoms held, in a cell of 0.97 nm² by 22.5 Å, with a dipole correction. Its k-mesh is 2×2 shifted for structures and 3×3 for energies, which are extrapolated from a Gaussian smearing of 0.2 eV. Each energy had a search for lower electronic states. rev-vdW-DF2's also tested for a magnet, and the other methods have spin only where it found one. Wavenumbers are with the slab held still, so by the reduced mass the stretch of a bond to one of its atoms is too low, by up to about half where that atom is much the lighter. Reactants and products are each at their lowest found, and apart, from runs that aren't among those timed here. Atoms count as bonded within 1.22 times the sum of their covalent radii plus 0.1 Å, and hollows of different stacking aren't told apart.", "search": "The learned potential PET-MAD began 18 scans and 40 guesses with the bonds half made, and refined the lowest, which it also tried at 24 other places. Another learned potential climbed from 32 copies of the lowest tops. DFT tried 3 of the lowest paths, and a lower one may exist. Moves between sites and conformers are taken to be faster than the step. One calculator jumped between all these structures, which is the likely cause of any warning on its trajectory's energy.", "known_errors": ["Against 15 barriers of small molecules on Ru, Rh, Ir and NiAl, derived from measurements (three are those of functionals that match molecular beams, one of them RPBE), the mean absolute error was 0.41 eV (46% of the mean size) in rev-vdW-DF2, 0.50 (55%) in r²SCAN+rVV10, 0.35 (39%) in optB88-vdW and 0.16 (18%) in RPBE. On average rev-vdW-DF2 put the 7 from the gas 0.56 eV (77%) too low, the 5 splittings on the surface 0.29 eV (31%) too low and the 3 recombinations 0.28 eV (22%) too high. In rev-vdW-DF2, 29 differences between them of over 0.2 eV (0.87 on average) were 58% off, and 86% had the right sign. So rev-vdW-DF2 missed our pass mark (0.2 eV and 25%, with differences under 50% off and 85% right in sign). RPBE met it. Trends between faces are barely tested. No measured case had a halogen, a precursor or a large ligand, or was on Mo or a silicide.", "No measured case had B, Si, P, a bare cluster or a C–C scission, and the error in an energy of formation grows with each atom.", "A random 162 steps were searched again on PET-MAD alone, about three times as hard and from another seed. In rev-vdW-DF2 its top was over 0.1 eV lower (about 14% of a typical barrier) in 24, and that much higher in 11. Only 10 of the lower ones were converged saddles that lead to the products, and those were at most 0.5 eV lower.", "As a test of the program alone, VASP made r²SCAN+rVV10 single points on the same structures for 1099 steps of smaller fragments without spin. Its barriers differed from our DFT code's by a mean 0.004 eV (0.6% of their mean size), and by at most 0.03."], "outcome": "The top is a saddle that was converged on DFT's forces, with a negative curvature along its mode. DFT relaxations from its two sides gave the structures before and after it. Those could stop at 0.05 eV/Å, so either may be a shelf and no true minimum.", "top_above_the_reactants_eV": {"rev-vdW-DF2": 1.19, "r²SCAN+rVV10": 1.33, "optB88-vdW": 1.15, "RPBE": 1.1, "range": "0.23 eV, 19% of their mean size (0.18 eV without RPBE)"}, "reaction_energy_eV": {"rev-vdW-DF2": 0.33, "r²SCAN+rVV10": 0.39, "optB88-vdW": 0.25, "RPBE": 0.16, "range": "0.23 eV, 81% of their mean size (0.14 eV without RPBE)", "signs": "agree"}, "rates": {"about": "By transition-state theory, at kT/h over the highest in free energy of the top and the two sides, with no tunnelling, diffusion or count of equivalent paths. Where two fragments meet, a constant is per site, and is to be multiplied by both coverages. The adsorbate's atoms vibrate harmonically on a rigid slab, with imaginary modes and those under 50 cm⁻¹ raised to that, which understates the entropy of what is loosely bound.", "°C": [200, 300, 400], "forward": {"rev-vdW-DF2_zero_point_change_to_the_top_eV": -0.07, "rev-vdW-DF2_prefactor_over_the_top_at_300_°C_per_s": "5.9e+12", "log10_rate_constant_per_s": {"rev-vdW-DF2": [0.8, 3.0, 4.5], "r²SCAN+rVV10": [-0.7, 1.7, 3.4], "optB88-vdW": [1.3, 3.3, 4.8], "RPBE": [1.8, 3.8, 5.1], "range": [2.5, 2.1, 1.7], "range_without_RPBE": [2.0, 1.6, 1.4]}}, "backward": {"rev-vdW-DF2_zero_point_change_to_the_top_eV": -0.01, "rev-vdW-DF2_prefactor_over_the_top_at_300_°C_per_s": "3.0e+12", "log10_rate_constant_per_s": {"rev-vdW-DF2": [3.5, 5.1, 6.2], "r²SCAN+rVV10": [2.6, 4.4, 5.6], "optB88-vdW": [3.1, 4.7, 5.9], "RPBE": [2.7, 4.4, 5.6], "range": [0.9, 0.7, 0.6], "range_without_RPBE": [0.9, 0.7, 0.6]}}}, "in_rev-vdW-DF2": {"apart": {"CCCC*": "C to 2 Ru and 1 Si (×2); C to 1 Ru (×2)", "C2*": "C to 2 Ru and 1 Si (×2)"}, "along_the_path": {"before": {"eV_against_the_top_on_the_structures_mesh": -0.49, "parting_C2–C3_Å": 1.48, "bonded": "C to 2 Ru and 1 Si (×2); C to 1 Ru and 1 Si (×2)"}, "top": {"eV_against_the_top_on_the_structures_mesh": 0.0, "parting_C2–C3_Å": 1.94, "bonded": "C to 2 Ru and 1 Si (×3); C to 1 Ru and 1 Si"}, "after": {"eV_against_the_top_on_the_structures_mesh": -0.84, "parting_C2–C3_Å": 2.93, "bonded": "C to 2 Ru and 1 Si (×4)"}}, "at_the_top": {"bonds_to_the_slab_Å": {"C1–Si(s)": [1.85], "C1–Ru(s)": [2.13, 2.23], "C2–Si(s)": [1.97], "C2–Ru(s)": [2.13, 2.54], "C3–Si(s)": [1.97], "C3–Ru(s)": [2.13], "C4–Si(s)": [1.85], "C4–Ru(s)": [2.13, 2.23]}, "own_bonds_Å": {"C1–C2": 1.38, "C3–C4": 1.38}, "bader_charge_e": -3.28, "bader_charges_e": {"C1": -0.97, "C2": -0.67, "C3": -0.67, "C4": -0.97}, "work_function_eV": {"clean": 5.14, "with_it": 5.24}, "d_band_centre_of_the_bonded_atoms_when_clean_eV": -1.33, "largest_move_of_a_slab_atom_Å": 0.72, "wavenumbers_cm-1": "483i 318 412 414 434 453 489 503 515 582 1270 1300", "structure_Å": "C1 0.00 0.00 1.41; C2 1.36 -0.24 1.37; C3 2.48 1.34 1.37; C4 1.80 2.54 1.41; Si(s) -1.37 1.01 0.69; Ru(s) 1.04 1.17 -0.18; Ru(s) -0.29 -1.38 -0.19; Si(s) 2.32 -1.54 0.25; Si(s) 4.02 0.87 0.25; Si(s) 0.38 3.50 0.69; Ru(s) 3.00 3.28 -0.19"}}, "notes_on_the_results": {"doubts": ["CCCC* moves an atom of the slab by 1.09 Å, so it doesn't simply lie on the face as that was cut."]}, "run_times": ["a search for a fragment's poses with the learned potential PET-MAD (68 atoms): 201 s on 16 vCPUs (AMD EPYC).", "a search for a step's saddles with the learned potential PET-MAD (68 atoms): 392 s on 16 vCPUs (AMD EPYC).", "rev-vdW-DF2 search for a saddle and its ends in our DFT code, with the learned potential PET-MAD choosing the steps (68 atoms): 576 s on 16 vCPUs (AMD EPYC).", "rev-vdW-DF2 relaxation of a slab in our DFT code (64 atoms): 22 s on 16 vCPUs (AMD EPYC).", "rev-vdW-DF2 single point on a slab in our DFT code, with a search for lower electronic states, 3 runs (64 to 68 atoms): 13 to 181 s each on 16 vCPUs (AMD EPYC).", "r²SCAN+rVV10 single point on a slab in our DFT code, with a search for lower electronic states, 2 runs (64 to 68 atoms): 57 to 372 s each on 16 vCPUs (AMD EPYC, Intel Xeon).", "optB88-vdW single point on a slab in our DFT code, with a search for lower electronic states, 2 runs (64 to 68 atoms): 25 to 41 s each on 16 vCPUs (AMD EPYC, Intel Xeon).", "RPBE single point on a slab in our DFT code, with a search for lower electronic states, 2 runs (64 to 68 atoms): 15 to 31 s each on 16 vCPUs (AMD EPYC).", "searches for saddles and their ends with a learned potential, and not DFT (68 atoms): 18 s on one shared H100.", "rev-vdW-DF2 force constants of an adsorbate by finite differences in our DFT code (68 atoms): 819 s on 16 vCPUs (Intel Xeon)."]}